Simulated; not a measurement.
{"formula": "UO2(SeO3)", "space_group": "P2_1/m", "property": "relaxed structure and formation energy", "method": {"name": "r²SCAN+rVV10", "program": "dft", "known_error": "On compounds of Pa to Cm in our tests, with or without rVV10, it missed over 50 measured formation enthalpies by 0.07 to 0.08 eV per atom and 147 volumes by 2.2% on average."}, "notes": ["The values with spin–orbit coupling rest on a further run, with no atom moved. All the others leave it out. With Pa to Cm we haven't tested the coupling's effect on the formation energy against measurement, and it can differ much between functionals and between programs.", "The hull is built from a list of measured and predicted phases of these elements, in the same method. Most of those were relaxed by a learned potential and then loosely by DFT, which in a few left the potential's cell as it was.", "In our tests the cohesive energies of Th to Cm missed by up to 1 eV per atom.", "A label such as O1 counts that element's sites, in the structure's order.", "The formation energy is relative to α-U, trigonal Se and O₂ molecules.", "Uranium has no stable isotope, so this crystal is radioactive.", "Where empty 5f levels set the gap, that in r²SCAN+rVV10 can be far narrower than a hybrid functional's, and we haven't tested it against measurement.", "With spin–orbit coupling a gap in r²SCAN+rVV10 is usually too narrow, so it needn't be nearer the real one than the gap without."], "caution": "Some of these results are doubtful; see the notes after them.", "values": {"formation_energy_eV_per_atom": -2.232, "energy_above_hull_meV_per_atom": 0, "cohesive_energy_eV_per_atom": 5.51, "band_gap_eV": 2.4, "gap_is_direct": false, "least_direct_gap_eV": 2.43, "density_g_per_cm3": 6.36, "volume_Å3_per_atom": 14.8, "magnetic_order": "none", "formation_energy_with_spin_orbit_eV_per_atom": -2.241, "band_gap_with_spin_orbit_eV": 2.04, "least_direct_gap_with_spin_orbit_eV": 2.04, "dimensions_of_bonding": 2, "is_polar": false, "nearest_neighbours_Å": {"Se–O": 1.72, "U–O": 1.77}, "neighbours": {"U": "8 O (2 at 1.77 and 6 at 2.40 to 2.59 Å, the nearest two 180° apart) [distorted UO₈ hexagonal bipyramid]", "Se": "3 O at 1.72 Å [SeO₃ trigonal pyramid]", "O1": "1 Se at 1.72 Å and 2 U at 2.59 Å", "O2": "1 U at 1.77 Å", "O3": "1 Se at 1.72 Å and 2 U at 2.40 and 2.48 Å"}, "lowest_mixture_of_other_formulas": [{"formula": "USe2O7", "space_group": "P-1", "share_of_atoms": 0.714, "formation_energy_eV_per_atom": -1.789, "structure_is_from": "the Materials Project"}, {"formula": "UO3", "space_group": "P2_12_12_1", "share_of_atoms": 0.286, "formation_energy_eV_per_atom": -3.24, "structure_is_from": "the Materials Project"}], "energy_above_that_mixture_meV_per_atom": -28}, "measured": ["Measured at an unlisted temperature: a = 4.255 Å, b = 9.278 Å, c = 5.408 Å and β = 93.45° (Loopstra and Brandenburg, Acta Crystallographica B, 1978; COD 9011195). The relaxed volume is 2.8% smaller. In the measured cell, the relaxed fractional coordinates put every atom within 0.15 Å of its measured place. One U atom's 2 nearest O in the measured crystal lie at a mean of 1.72 Å, and in the relaxed one the same atoms lie at a mean of 1.77 Å. Either the calculation or the measurement may be at fault, since published coordinates are often much less sure than the cell.", "Measured: formation enthalpy -1522 kJ/mol (298.15 K).", "Measured: volume 15.22 Å³/atom (diffraction)."], "structure": {"cell": {"a": 4.231, "b": 9.284, "c": 5.282, "beta": 93.17}, "sites": [["U", "2a", 0, 0, 0], ["Se", "2e", 0.3944, 0.25, 0.6739], ["O", "2e", 0.0191, 0.25, 0.782], ["O", "4f", 0.0159, 0.0961, 0.29], ["O", "4f", 0.4991, 0.6041, 0.1406]], "relaxed_in": "r²SCAN+rVV10", "before_relaxation": {"source": "a measured one from the Crystallography Open Database", "space_group": "P2_1/m", "cell": {"a": 4.255, "b": 9.278, "c": 5.408, "beta": 93.45}, "sites": [["U", "2a", 0, 0, 0], ["Se", "2e", 0.4, 0.25, 0.692], ["O", "2e", 0.022, 0.25, 0.769], ["O", "4f", 0.025, 0.083, 0.285], ["O", "4f", 0.499, 0.607, 0.114]]}}, "notes_on_the_results": {"notes": ["DFT reaches this structure both by itself and after a learned potential has taken the relaxation's first steps. Its relaxation looked for no distortion of lower symmetry, except any that an order of spins or orbitals brings. A separate calculation of its harmonic phonons, in the same method, gave an imaginary mode. That may mean that the crystal would distort at 0 K. These values are for the structure as given.", "Through its 8 O, U shares edges with 2 U and 2 Se, and corners with 2 U and 2 Se. Through its 3 O, Se shares edges with 2 U, and corners with 2 U.", "The strongest bonds, judged by their lengths, form layers, and the shortest contact between those is O–O at 2.86 Å.", "Another structure of this formula, one built by analogy with a form of UTeO₅, in space group Pca2_1, lies 4 meV per atom below the crystal, which counts as a tie, and its volume is about 4% smaller.", "No moments survive from a start with parallel spins.", "The band gap is indirect, from Γ to the zone-boundary point k = (0.5, 0, 0). The least direct gap lies at Γ. Here k is in the reciprocal axes of the conventional cell."]}, "run_times": {"relaxation_and_ground_state": ["r²SCAN+rVV10 single point, 3 runs (14 atoms): from 19 s (36 k-points) to 67 s (48 k-points, spin-polarised) on 4 vCPUs (AMD EPYC), summing to 2.5 min.", "r²SCAN+rVV10 relaxation, 5 runs (14 atoms): from 15 s (36 k-points, 3 steps) to 98 s (40 k-points, 18 steps) on 16 vCPUs (AMD EPYC), summing to 3.5 min.", "r²SCAN+rVV10 single point with band energies (14 atoms, 48 k-points, bands at 109 k-points): 13 s on 16 vCPUs (AMD EPYC).", "r²SCAN+rVV10 single point with band energies (14 atoms, 48 k-points, bands at 30 k-points): 24 s on 4 vCPUs (AMD EPYC).", "r²SCAN+rVV10+SOC single point with band energies, 2 runs (14 atoms, 36 k-points): 44 s (bands at 13 k-points) and 3.7 min (with a search for the band edges over many further k-points) on 16 vCPUs (AMD EPYC).", "Together these used 2.4 vCPU-hours."]}}